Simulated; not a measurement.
{"formula": "ScIBr3", "space_group": "P-1", "property": "Bader charges", "method": {"name": "r²SCAN+rVV10, with Bader's analysis of the density", "program": "our DFT code", "known_error": "In our tests on over 100 crystals, our DFT code's and VASP's mean charges of an element differed by 0.01 e in the median, and by about 0.3 e at most, in perchlorates, where our DFT code's match a calculation with all the electrons."}, "notes": ["A Bader charge is not an oxidation state: in a salt it's usually smaller, and in an alloy it also counts how the atoms share the space.", "Our own script averages the atoms' charges, and gives any maximum of the density on a bond between two like atoms of a non-metal or metalloid to those atoms.", "The values leave out spin–orbit coupling.", "The remaining notes are on the crystal's structure and ground state.", "The gap of a halide in r²SCAN+rVV10 is typically 25 to 35% too narrow, by our tests.", "With spin–orbit coupling a gap in r²SCAN+rVV10 is usually too narrow, so it needn't be nearer the real one than the gap without."], "structure": {"cell": {"a": 6.564, "b": 6.621, "c": 10.172, "alpha": 92.15, "beta": 98.67, "gamma": 119.44}, "sites": [["Sc", "2i", 0.1673, 0.3321, 0.0001], ["I", "2i", 0.3455, 0.0784, 0.495], ["Br", "2i", 0.1008, 0.9641, 0.848], ["Br", "2i", 0.2031, 0.6836, 0.1529], ["Br", "2i", 0.4434, 0.6109, 0.844]], "relaxed_in": "r²SCAN+rVV10", "starting_structure": "a calculated one from the Alexandria database"}, "values": {"mean_charges_e": {"Sc": 1.91, "I": 0.02, "Br": -0.64}, "mean_basin_volumes_Å3": {"Sc": 10.2, "I": 50.5, "Br": 37.0}}, "ground_state": {"method": "r²SCAN+rVV10", "program": "our DFT code", "energy_above_hull_meV_per_atom": 59, "magnetic_order": "none"}, "notes_on_the_results": {"notes": ["The basins leave out 9% of the cell, where the density is under 0.001 electrons per bohr³."]}, "run_times": {"this_property": ["Our DFT code, r²SCAN+rVV10 single point with Bader charges (10 atoms, 120 k-points): 22 s on 16 vCPUs (Intel Xeon)."]}}